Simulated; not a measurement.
{"formula": "PuAmO3", "space_group": "Pnma", "property": "magnetic ground state among collinear orders", "method": {"name": "r²SCAN", "program": "dft", "known_error": "On compounds of Ce, Yb and the actinides in our tests, it told rightly whether a magnet has a net moment or is an antiferromagnet in 29 of 41, and gave moments to 30 of 43 that have no magnetic order."}, "notes": ["The moments are spins alone, and a site's is that within a sphere whose radius is about 0.4 of its atom's shortest bond.", "A label such as O1 counts that element's sites, in the structure's order.", "The values with spin–orbit coupling rest on a further run, with no atom moved and the spins started along c. All the others leave it out. A small change in an actinide's spin doesn't show that the coupling matters little.", "Nearly all the compounds of Am from which the hull is built are copies of like elements' compounds, so a missing competing phase is likelier than usual.", "A partly filled 5f shell has several states in r²SCAN, and a calculation can end in one that is up to 0.1 eV per atom above the lowest, with another gap and another ranking of the magnetic orders. In our tests against measurement, r²SCAN bound trivalent americium too weakly, by about 0.8 eV for each Am atom, and tetravalent by 0.4. So it can make americium divalent where it really isn't.", "The moments on plutonium and americium are the spins alone, without the orbital moment, which opposes the spin and is usually as large or larger. The real moments on plutonium and americium, and their order, may be quite different, or they may vanish.", "The fillings of the 5f orbitals in these states weren't compared, so some of the difference between them may not be a coupling of the spins.", "With spin–orbit coupling a gap in r²SCAN is usually too narrow, so it needn't be nearer the real one than the gap without."], "caution": "Some of these results are doubtful; see the notes after them.", "values": {"magnetic_order": "ferromagnetic", "kind_of_order_is_decided_in_this_method": true, "net_moment_μB_per_formula_unit": 11.0, "magnetisation_T": 1.65, "site_moments_μB": {"Pu": 3.93, "Am": 5.84, "O1": -0.07, "O2": -0.08}, "with_spin_orbit": {"sizes_of_spin_moments_μB": {"Pu": 3.76, "Am": 5.63}, "net_spin_moment_μB_per_formula_unit": 10.69}, "without_it_on_the_same_k_points": {"sizes_of_spin_moments_μB": {"Pu": 3.93, "Am": 5.84}, "net_spin_moment_μB_per_formula_unit": 11.0}, "list_of_orders": [{"order": "parallel spins", "energy_meV_per_magnetic_atom": 0}, {"order": "spins opposed in 1/4 of the Am–Pu pairs at 3.50 Å, 1/4 at 3.56 Å, none of the Pu–Pu pairs at 4.25 Å and half at 4.29 Å", "energy_meV_per_magnetic_atom": 30}, {"order": "spins opposed in half of the Am–Pu pairs at 3.50 Å, none at 3.56 Å, half of the Pu–Pu pairs at 4.25 Å and none at 4.29 Å", "energy_meV_per_magnetic_atom": 42}, {"order": "spins opposed in all of the Am–Pu pairs at 3.50 Å, none at 3.56 Å, all of the Pu–Pu pairs at 4.25 Å and none at 4.29 Å", "energy_meV_per_magnetic_atom": 43}, {"order": "Am opposed to Pu (spins opposed in all of the Am–Pu pairs at 3.50 Å, all at 3.56 Å, none of the Pu–Pu pairs at 4.25 Å and none at 4.29 Å)", "energy_meV_per_magnetic_atom": 94}]}, "structure": {"cell": {"a": 6.147, "b": 8.588, "c": 5.876}, "sites": [["Pu", "4a", 0, 0, 0], ["Am", "4c", 0.0506, 0.25, 0.4799], ["O", "4c", 0.4347, 0.25, 0.6337], ["O", "8d", 0.2, 0.573, 0.6972]], "relaxed_in": "r²SCAN", "starting_structure": "a guess, made by putting other elements into another crystal's structure, with its cell estimated from like compounds, by learned potentials and a fit to DFT's volumes"}, "ground_state": {"method": "r²SCAN", "program": "dft", "energy_above_hull_meV_per_atom": 42}, "notes_on_the_results": {"notes": ["By their coarse meshes of k-points, the list's energies can be several meV off.", "The pairs that O bridges at over 140° are Pu–O–Pu at 4.25 Å (140°).", "This is the lowest state found from 13 collinear starts. The list's distances and energies, per Pu or Am atom, are from rougher runs with fewer k-points, on the structure relaxed from parallel spins. With the two compared states relaxed and with the full k-points, the best other state lies 27 meV per Pu or Am atom higher. The list leaves out further states, from +44 up.", "r²SCAN puts the filled 5f levels of plutonium and americium too high and the empty ones too low, so the real gap may be much wider than r²SCAN's, as it was by 1.5 to 2 eV in our tests of three dioxides."]}}